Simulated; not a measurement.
{"formula": "Tl3FeF6", "space_group": "P2_1/c", "property": "magnetic ground state among collinear orders", "method": {"name": "r²SCAN+U (U = 2.5 eV on Fe)", "program": "dft", "known_error": "On oxides and halides with a U in our tests, it told rightly whether a magnet has a net moment or is an antiferromagnet in 158 of 184, missed measured ordered moments by 0.3 μB on average, and gave an order to 10 of 11 that really have none. Its competing phases and elements may have used any of our builds. Put on one zero, their energies agreed within 0.13 meV per atom in nine of ten, but about one magnetic run in fifty ended in another state."}, "notes": ["The moments are spins alone, and a site's is that within a sphere whose radius is about 0.4 of its atom's shortest bond.", "A label such as F1 counts that element's sites, in the structure's order.", "The values with spin–orbit coupling rest on a further run, with no atom moved and the spins started along c. All the others leave it out.", "In our tests on five chlorides and bromides, the gap in r²SCAN with a U was up to 1.5 eV too narrow. We have tested no fluoride, whose gap may be several eV too narrow."], "caution": "Some of these results are doubtful; see the notes after them.", "structure": {"cell": {"a": 6.825, "b": 5.936, "c": 11.443, "beta": 128.75}, "sites": [["Tl", "2a", 0, 0, 0], ["Tl", "4e", 0.252, 0.0127, 0.7575], ["Fe", "2d", 0.5, 0, 0.5], ["F", "4e", 0.2018, 0.549, 0.7934], ["F", "4e", 0.352, 0.6768, 0.0703], ["F", "4e", 0.3583, 0.2215, 0.0097]], "relaxed_in": "r²SCAN+U (U = 2.5 eV on Fe)", "starting_structure": "a calculated one from the Alexandria database"}, "values": {"magnetic_order": "antiferromagnetic", "kind_of_order_is_decided_in_this_method": true, "net_moment_μB_per_formula_unit": 0.0, "site_moments_μB": {"Fe": [4.08, -4.08], "F1": [0.09, -0.09], "F2": [0.09, -0.09], "F3": [0.08, -0.08]}, "with_spin_orbit": {"sizes_of_spin_moments_μB": {"Fe": 4.08}}, "without_it_on_the_same_k_points": {"sizes_of_spin_moments_μB": {"Fe": 4.08}}, "list_of_orders": [{"order": "the ground state's order (spins opposed in none of the Fe–Fe pairs at 5.94 Å, none at 6.26 Å, all at 6.45 Å and all at 6.83 Å)", "energy_meV_per_magnetic_atom": -1.9}, {"order": "spins opposed in none of the Fe–Fe pairs at 5.94 Å, all at 6.26 Å, none at 6.45 Å and all at 6.83 Å", "energy_meV_per_magnetic_atom": -1.8}, {"order": "spins opposed in none of the Fe–Fe pairs at 5.94 Å, half at 6.26 Å, half at 6.45 Å and all at 6.83 Å", "energy_meV_per_magnetic_atom": -1.5}, {"order": "spins opposed in all of the Fe–Fe pairs at 5.94 Å, half at 6.26 Å, half at 6.45 Å and none at 6.83 Å", "energy_meV_per_magnetic_atom": -1.1}, {"order": "parallel spins", "energy_meV_per_magnetic_atom": 0}]}, "ground_state": {"method": "r²SCAN+U", "program": "dft", "energy_above_hull_meV_per_atom": 0}, "notes_on_the_results": {"notes": ["By their coarse meshes of k-points, the list's energies can be several meV off.", "Spins are parallel out to 6.26 Å, and opposed in all of the Fe–Fe pairs at 6.45 Å and in all at 6.83 Å. The spins form alternating (1 0 −2) layers, 5.5 Å apart.", "This is the lowest state found from nine collinear starts. The list's distances and energies, per Fe, are from rougher runs with fewer k-points, on the structure relaxed from parallel spins. With the full k-points, and relaxed only where that promised a gain, this state lies 1.9 meV per Fe below parallel spins. Relaxing this order promised next to no gain, so its structure is the one to which the parallel start relaxed. The list leaves out further states, from −0.7 up."]}}